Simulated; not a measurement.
{"formula": "Al8SbAs7", "space_group": "F-43m", "property": "a dopant's or impurity's charge states, levels and formation energy", "of": {"defect": "interstitial Cr"}, "series": ["Guests between the atoms in Al8SbAs7 (F-43m)", "Cr between the atoms in different crystals"], "results": {"r²SCAN": {"method": {"name": "r²SCAN supercell at one k-point, searched from several starting structures in PBEsol, corrected for its size, and set against HSE06's band edges, with the energies of the states that are stable or nearly so from a larger supercell of 128 atoms at four k-points", "program": "VASP 6.6.1 for the supercells and the alignment of the band edges, and our DFT code for the host's permittivities, gap in HSE06 and competing phases, with our own scripts for the search, the relaxations and the size correction", "known_error": "As it's run here, against 10 measured levels of interstitials (all in Si or Ge), this method was 0.08 eV off on average, or 7% of the gap (18% at worst), where guessing mid-gap is 27% off. Any that it didn't find in the gap (2) count as at its edge. That passed our mark. The tests of the method as it's run here weren't blind: the calculation, and our rules for which values count, were refined after results on those cases had been seen, though nothing was fitted to them. Formation energies were checked only for 8 interstitial 3d metals in Si, and were 0.43 eV (16%) from measured ones on average, and mostly too low.", "formation_energies": "They are VASP's, all raised by 0.02 eV, which is our DFT code's difference from it on single points at a charge of +1, each with its own elements. That is because VASP's PAW files here are lighter."}, "values": {"host_band_gap_in_HSE06_eV": 1.65, "stable_charges": [2, 1, 0], "further_charges_may_be_stable": true, "transition_levels": [{"charges": "+2/+1", "above_valence_band_eV": 0.07, "below_conduction_band_eV": 1.58}, {"charges": "+1/0", "above_valence_band_eV": null, "below_conduction_band_eV": null}], "formation_energy_with_fermi_level_at_valence_band_top_eV": {"+3": 1.04, "+2": 0.72, "+1": 0.79, "0": null}, "formation_energy_with_fermi_level_in_mid_gap_eV": 1.62, "growth_for_these_energies": {"favours_the_defect": "most", "chemical_potentials_from_elements_at_0_K_eV": {"Cr": -0.11}, "in_equilibrium_with": ["the phases into which the crystal would decompose, in its place", "solid CrSb from the Materials Project", "solid CrAl (structure by analogy)", "solid AlSb from the Materials Project"]}, "unpaired_electrons": {"+2": 4, "+1": 5}}, "bader_charges": {"method": "Bader's partition of r²SCAN's density in our DFT code, on VASP's structures and spins, in units of e. They are usually much smaller than formal charges.", "by_the_cell's_charge": {"+2": {"guest": 0.83, "nearest_neighbours": [{"element": "Al", "count": 4, "mean_charge": 2.02, "in_the_perfect_crystal": 2.08}, {"element": "Sb", "count": 1, "mean_charge": -1.79, "in_the_perfect_crystal": -1.97}, {"element": "As", "count": 5, "mean_charge": -2.01, "in_the_perfect_crystal": -2.09}]}, "+1": {"guest": 0.67, "nearest_neighbours": [{"element": "Al", "count": 6, "mean_charge": 2.05, "in_the_perfect_crystal": 2.08}, {"element": "Sb", "count": 1, "mean_charge": -1.94, "in_the_perfect_crystal": -1.97}, {"element": "As", "count": 3, "mean_charge": -2.1, "in_the_perfect_crystal": -2.09}]}}}, "second_code": {"method": "Our DFT code repeated the stable states in r²SCAN as single points on VASP's structures and spins, with its own PAW files and its own energies of the elements. It then searched each for a lower electronic state, with the spin free and the atoms held. The structures, the band edges, any change in a larger supercell and any hydrogen-like estimate are taken from the first calculation, so those aren't checked.", "levels_above_valence_band": {"(+2/+1)": {"VASP_eV": 0.07, "dft_eV": 0.09, "difference_as_percent_of_the_gap": 1.0}}, "formation_energy_from_the_elements_in_mid_gap": {"VASP_eV": 1.49, "dft_eV": 1.51, "difference_as_percent": 1.5}, "search_by_charge": {"+2": "It found no state more than 0.05 eV lower.", "+1": "It found no state more than 0.05 eV lower."}}}, "HSE06": {"method": {"name": "HSE06 supercell at one k-point, with the atoms relaxed from where r²SCAN left them after a search in PBEsol, and corrected for its size, with r²SCAN's changes of energy in a larger supercell of 128 atoms at four k-points", "program": "Our DFT code, after the semilocal runs in VASP 6.6.1, with our own scripts for the search, the relaxations and the size correction", "known_error": "As it's run here, against 9 measured levels of interstitials (all in Si or Ge), this method was 0.13 eV off on average, or 12% of the gap (28% at worst), where guessing mid-gap is 26% off. Any that it didn't find in the gap (2) count as at its edge. That missed our pass mark, since it lacked over a fifth of the levels. It gave no value for 1 more. The tests of the method as it's run here weren't blind: the calculation, and our rules for which values count, were refined after results on those cases had been seen, though nothing was fitted to them."}, "values": {"host_band_gap_eV": 1.66, "stable_charges": [2, 1, 0], "further_charges_may_be_stable": true, "transition_levels": [{"charges": "+2/+1", "above_valence_band_eV": 0.03, "below_conduction_band_eV": 1.63}, {"charges": "+1/0", "above_valence_band_eV": null, "below_conduction_band_eV": null}]}}, "DD-RSH-CAM": {"method": {"name": "DD-RSH-CAM supercell at one k-point, with the atoms relaxed from where r²SCAN left them after a search in PBEsol, and corrected for its size, with r²SCAN's changes of energy in a larger supercell of 128 atoms at four k-points", "program": "Our DFT code, after the semilocal runs in VASP 6.6.1, with our own scripts for the search, the relaxations and the size correction", "known_error": "As it's run here, against 9 measured levels of interstitials (all in Si or Ge), this method was 0.23 eV off on average, or 20% of the gap (54% at worst), and mostly too high, where guessing mid-gap is 26% off. Any that it didn't find in the gap (2) count as at its edge. That missed our pass mark, since it lacked over a fifth of the levels. It gave no value for 1 more. The tests of the method as it's run here weren't blind: the calculation, and our rules for which values count, were refined after results on those cases had been seen, though nothing was fitted to them."}, "values": {"host_band_gap_eV": 1.78, "stable_charges": [2, 1, 0], "further_charges_may_be_stable": true, "transition_levels": [{"charges": "+2/+1", "above_valence_band_eV": 0.27, "below_conduction_band_eV": 1.51}, {"charges": "+1/0", "above_valence_band_eV": null, "below_conduction_band_eV": null}], "capture_of_a_carrier": {"check_of_the_relaxation_energy": {"method": "r²SCAN in VASP, on its own structures, corrected for each cell's size", "in_the_first_supercell_at_one_k_point_eV": 0.41, "in_128_atoms_with_four_k_points_eV": 0.4}, "charge_before": 2, "captures": "electron", "zero_phonon_line_eV": 1.51, "relaxation_energy_eV": 0.25, "mean_phonon_energy_meV": null, "huang_rhys_factor": null, "classical_barrier_to_nonradiative_capture_eV": null, "emission_peak_if_radiative_eV": 1.27, "emission_width_at_300_K_eV": null}}}}, "agreement": "The functionals r²SCAN, HSE06 and DD-RSH-CAM agree that this defect can turn positive (a donor level), and that it is stable at a charge of +2, +1 and 0. A level counts here however deep it is, and needn't dope the crystal. Further charges may be stable in each. The one level that can be compared is (+2/+1): r²SCAN, HSE06 and DD-RSH-CAM put it 4%, 2% and 15% of the way up their gaps, and differ by 13% of the gap. Levels that aren't settled in r²SCAN, HSE06 and DD-RSH-CAM are left out of this comparison, and may differ more. These results aren't independent: the hybrids start from r²SCAN's structures and spins, or from each other's, and try no other charge, and r²SCAN takes HSE06's band edges.", "formation_energy_from_the_elements_in_mid_gap": {"about": "The guest comes from its element at 0 K, and any atom that it replaces returns to its own, so no compound limits their chemical potentials. The Fermi level is in the middle of HSE06's gap, and each method has its own lowest charge there. The elements have r²SCAN's structures and magnetic orders in each method, but for weak moments and moves worth under 0.05 eV, and any change that r²SCAN found in a larger supercell is added in each. Unless it's noted otherwise, the r²SCAN and rev-vdW-DF2 values are VASP's, shifted by our DFT code's difference from it on single points in r²SCAN. The HSE06 value comes from the same code and supercells as its levels, with no dispersion forces. The rev-vdW-DF2 value comes from single points in VASP on r²SCAN's structures and spins, at each charge within 0.5 eV of the lowest in r²SCAN. HSE06's and rev-vdW-DF2's formation energies haven't been checked against measurements.", "r²SCAN": {"program": "VASP, shifted towards our DFT code", "charge": 1, "energy_eV": 1.51}, "HSE06": {"no_value": "It isn't settled in this method."}, "rev-vdW-DF2": {"program": "VASP, shifted towards our DFT code", "charge": 1, "energy_eV": 1.99}, "agreement": {"on_the_sign": "they agree", "spread_eV": 0.48, "spread_as_percent_of_the_mean_size": 27}}, "explaining_quantities": {"about": "These are for the first supercell, and the charges that came out stable, except those whose energy is only an estimate. Each functional relaxes from the last one's structure, and stops once it's predicted to gain under 8 meV more (16 in r²SCAN, after its first step), so distances may be a few hundredths of an Å off its own minimum, or still the last one's. One k-point can split bonds that should be equal, by as much as 6% for a soft centre in a narrow gap, and so a splitting of that size doesn't show a real distortion. A guest's move off its site may be false too. Orbitals are Kohn–Sham ones at the supercell's one k-point, which misses the band edges, and count from that functional's own valence-band top with no correction for the cell's charge, so they aren't transition levels. The nearest atoms needn't all be bonded.", "host_band_edges_on_r²SCAN's_structure_with_the_mean_potentials_aligned": {"r²SCAN": {"valence_band_top_eV": 0.0, "conduction_band_bottom_eV": 1.37}, "HSE06": {"valence_band_top_eV": -0.25, "conduction_band_bottom_eV": 1.4}}, "host_static_permittivity_in_r²SCAN_principal_values": [10.5, 10.5, 10.5], "r²SCAN": {"moments_and_shares": "within VASP's atomic spheres", "by_charge": {"+2": {"nearest_atoms_Å": {"Al": [2.68, 2.68, 2.68, 2.71], "As": [2.81, 2.83, 2.84, 2.88, 2.88], "Sb": [2.84]}, "largest_move_of_a_host_atom_Å": 0.19, "the_cell's_moment_μB": 4, "moment_on_the_guest_μB": 3.37, "highest_filled_orbital": {"eV": 0.07, "percent_on_the_guest": 58}, "lowest_empty_orbital": {"eV": 0.43, "percent_on_the_guest": 64}}, "+1": {"nearest_atoms_Å": {"As": [2.54, 2.54, 2.56], "Sb": [2.68], "Al": [2.9, 2.94, 2.94, 2.95, 2.96, 2.99]}, "largest_move_of_a_host_atom_Å": 0.16, "the_cell's_moment_μB": 5, "moment_on_the_guest_μB": 3.54, "highest_filled_orbital": {"eV": 0.18, "percent_on_the_guest": 54}, "lowest_empty_orbital": {"eV": 1.69, "percent_on_the_guest": 14}}}}, "HSE06": {"moments_and_shares": "Hirshfeld's and Voronoi's, in our DFT code", "by_charge": {"+2": {"nearest_atoms_Å": {"Al": [2.69, 2.69, 2.7, 2.72], "As": [2.78, 2.83, 2.84, 2.88, 2.88], "Sb": [2.84]}, "largest_move_of_a_host_atom_Å": 0.21, "the_cell's_moment_μB": 4, "moment_on_the_guest_μB": 3.67, "highest_filled_orbital": {"eV": -0.21, "percent_on_the_guest": 8}, "lowest_empty_orbital": {"eV": 1.04, "percent_on_the_guest": 49}}, "+1": {"nearest_atoms_Å": {"As": [2.55, 2.55, 2.56], "Sb": [2.69], "Al": [2.91, 2.93, 2.93, 2.96, 2.96, 2.98]}, "largest_move_of_a_host_atom_Å": 0.17, "the_cell's_moment_μB": 5, "moment_on_the_guest_μB": 3.98, "highest_filled_orbital": {"eV": 0.03, "percent_on_the_guest": 21}, "lowest_empty_orbital": {"eV": 2.02, "percent_on_the_guest": 4}}}}, "DD-RSH-CAM": {"moments_and_shares": "Hirshfeld's and Voronoi's, in our DFT code", "by_charge": {"+2": {"nearest_atoms_Å": {"Al": [2.7, 2.7, 2.72, 2.73], "As": [2.78, 2.84, 2.84, 2.87, 2.88], "Sb": [2.85]}, "largest_move_of_a_host_atom_Å": 0.23, "the_cell's_moment_μB": 4, "moment_on_the_guest_μB": 3.71, "highest_filled_orbital": {"eV": -0.26, "percent_on_the_guest": 1}, "lowest_empty_orbital": {"eV": 1.8, "percent_on_the_guest": 48}}, "+1": {"nearest_atoms_Å": {"As": [2.56, 2.56, 2.57], "Sb": [2.7], "Al": [2.92, 2.93, 2.94, 2.96, 2.96, 2.98]}, "largest_move_of_a_host_atom_Å": 0.17, "the_cell's_moment_μB": 5, "moment_on_the_guest_μB": 4.14, "highest_filled_orbital": {"eV": -0.08, "percent_on_the_guest": 11}, "lowest_empty_orbital": {"eV": 2.15, "percent_on_the_guest": 3}}}}}, "structure": {"host": {"relaxed_in": "r²SCAN", "relaxed_by": "our DFT code", "cell": {"a": 11.485}, "sites": [["Al", "16e", 0.13, 0.13, 0.13], ["Al", "16e", 0.6246, 0.6246, 0.6246], ["Sb", "4a", 0, 0, 0], ["As", "4b", 0.5, 0.5, 0.5], ["As", "24g", 0.5005, 0.25, 0.25]], "starting_structure": "an ordered model of a disordered alloy, made by putting other elements into a structure from the Materials Project or the Crystallography Open Database and relaxing it with the learned potential PET-OMat"}, "defect_in_r²SCAN": {"supercell_vectors_Å": [[0.0, 11.485, 0.0], [-11.485, 0.0, 0.0], [0.0, 0.0, 11.485]], "the_16_nearest_atoms_from_the_guest_by_charge_Å": {"+2": [["Al", -1.58, 1.52, 1.53], ["Al", 1.53, -1.58, 1.53], ["Al", 1.59, 1.59, -1.46], ["Al", -1.62, -1.62, -1.44], ["As", -0.02, -0.02, 2.81], ["As", -0.03, 2.83, 0.0], ["As", 2.84, -0.03, 0.0], ["Sb", -0.03, -0.04, -2.84], ["As", -0.01, -2.88, 0.0], ["As", -2.88, -0.01, 0.0], ["Al", 1.49, 4.23, 1.39], ["Al", 4.24, 1.49, 1.39], ["Al", 1.43, 1.43, 4.28], ["Al", -4.28, -1.53, 1.4], ["Al", -1.53, -4.28, 1.4], ["Al", -1.47, -1.47, 4.28]], "+1": [["As", -1.46, 1.45, -1.49], ["As", 1.49, 1.45, 1.47], ["As", 1.48, -1.49, -1.47], ["Sb", -1.53, -1.57, 1.54], ["Al", 0.0, 2.9, 0.0], ["Al", 0.0, -0.03, -2.94], ["Al", 2.94, -0.03, 0.01], ["Al", -2.95, 0.01, -0.05], ["Al", 0.05, 0.01, 2.95], ["Al", 0.05, -2.99, -0.04], ["As", -1.45, 4.27, 1.45], ["As", 1.45, 4.28, -1.44], ["As", -1.45, 1.4, 4.31], ["As", -4.31, 1.4, 1.45], ["As", 1.45, 1.41, -4.31], ["As", 4.31, 1.41, -1.44]]}}}, "notes": {"on all the methods": ["Charges from +4 to 0 were calculated, in a supercell of 64 atoms whose images lie 11.5 Å apart. There, at one mean-value k-point, away from Γ, VASP relaxed 120 defect structures with PBEsol, and then, with r²SCAN, the best at each charge that the defect held. A relaxation stops, often at its first step in the second functional, once it is predicted to gain under 4 meV more in the first or 8 meV in the second (16 after its first step), and that gain is counted. One that runs out of steps may have up to 50 meV left. The size correction (after Kumagai and Oba) uses a static permittivity of 10.5. Of the structures in PBEsol, 60 began from random places, at charges of +3, +2 and +1. An earlier best structure at each such charge was also relaxed further in PBEsol, towards a tolerance of 0.2 meV. Where PBEsol left other forms near the best there, the lowest few were relaxed in r²SCAN too. Last, three in PBEsol began from the best structure of a nearby charge. That stage, with its finds carried to nearby charges, lowered the first supercell's own state by 0.41 eV at +3 and 0.30 eV at +1. Since the first supercell's size can decide between close structures, two more of them, at a charge of +2, were relaxed in r²SCAN in a larger one too. No clearly lower state came of that.", "Only its likeliest places and some random ones were calculated, so a lower one may have been missed.", "A guest that takes a host atom's site, and leaves that atom between the others, can count as this defect too, but the search often misses such forms. The values aren't compared with those of the two as separate defects, which may cost less.", "Only the nearest neighbours are listed, so longer bonds may be left out.", "Every value leaves out spin–orbit coupling, which in r²SCAN narrows the host's gap by 0.13 eV (9%).", "The host was relaxed with its symmetry kept. On a coarser k-mesh that both codes took, VASP's gap with the supercell's PAW files differs from our DFT code's in HSE06 by +0.020 eV (+1.2%), and in DD-RSH-CAM by +0.085 eV (+4.8%). The conduction-band bottom is set by our DFT code's gap, so depths below it from VASP's cells would change by as much against VASP's own.", "DD-RSH-CAM's share of exact exchange comes from the electronic permittivity in r²SCAN, and wasn't made self-consistent. Fitted to the screening in the random-phase approximation on r²SCAN's bands, its inverse range is 1.18 Å⁻¹.", "The search can still miss a lower structure. In 91 settled defects of a random sample, twelve further random starting structures at each charge that they held lowered the least energy at some Fermi level by over 0.1 eV in 11, in r²SCAN's first supercell. The median of those falls was 0.4 eV (17% of the gap), and the largest 1.9 eV. Counting unstable charges too, 27 of 424 states fell by over 0.1 eV. This record's search had one more round than was tested there, and how often that still misses a structure wasn't measured.", "At a charge of +3 and +1, the search's last stage replaced its earlier state, for a gain of under 0.5 eV. That earlier state could still be the lower in a larger supercell or a hybrid.", "To scale any error here, 0.1 eV is 6% of this crystal's gap in HSE06. The tests and other runs of ours that the methods' notes cite mostly used earlier builds of the programs."], "on r²SCAN": ["Aligned by the mean electrostatic potential, HSE06's valence-band top lies 0.25 eV below r²SCAN's, and its conduction-band bottom 0.03 eV above r²SCAN's, whose gap is 1.37 eV with the supercell's settings. Unless it is said below, a deep level stays put while those edges move, so its depth changes by that edge's shift.", "With r²SCAN, VASP also relaxed the states that are stable or nearly so in a larger supercell, of 128 atoms whose images lie 16.2 Å apart, and corrected them likewise. That changed their energies by +0.04 eV at +3, +0.01 eV at +2 and 0.00 eV at +1. In that cell they and the perfect crystal were last relaxed with four k-points in place of one, which by itself changed their energies by up to 0.01 eV. The results include those changes, while the structures are the first cell's. Any other charge takes the change of the nearest one that was repeated. Counting from the valence-band top, the first cell alone gave (+2/+1) at 0.08 eV; (+1/0) not settled.", "The level (+1/0) isn't given: a further electron may well be held like the one before it, but this method can't show how deeply. It isn't known whether the defect can turn negative.", "At a charge of +2, with four unpaired electrons and 96% of the atoms' spin on one Cr, it has 4 Al at 2.68 to 2.71 Å, 5 As at 2.81 to 2.88 Å and 1 Sb at 2.84 Å. At a charge of +1, with five unpaired electrons and 95% of the atoms' spin on one Cr, it has 3 As at 2.55 Å, 1 Sb at 2.68 Å and 6 Al at 2.90 to 2.99 Å.", "These energies put the crystal 20 meV per atom above its competing phases of other formulas, which is within the functional's error, so it is taken as level with them, which narrows the chemical potentials' range or fixes them. From its element at 0 K, whatever else that would form, it costs 0.11 eV less.", "Where Cr has a partly filled d or f shell, its levels are less sure, since r²SCAN misplaces such a shell. That near the valence-band top, and at so high a charge, (+2/+1) may not lie in the gap at all, given the error of the correction for the cell's size.", "These further numbers aren't settled. A state at a charge of 0 isn't counted, since some of the charge is in a band. If it is counted, then by r²SCAN's own states, at +4, +3, +2, +1 and 0, (+1/0) lies 0.48 eV inside the conduction band. A carrier in a wide orbital is counted from its band edge there, and moves with it from r²SCAN to HSE06. The energy of so spread an electron depends on the cell. At its one k-point, the perfect crystal's lowest empty level lies 0.45 eV above the conduction-band bottom.", "These numbers aren't settled, and are only for information. With the Fermi level at the valence-band top, the formation energy came out at 2.41 eV or less at a charge of 0. A bound isn't a run's energy, but that of the next charge with a weakly bound carrier added.", "With the Fermi level at the valence-band top, the formation energy is 2.48 eV at a charge of +4. By these runs that charge is never stable, and in a larger cell the defect may not keep it.", "At a charge of +3, where it isn't stable, the last carriers may be the band's own, which only so small a cell holds near the defect. The size correction reaches 1.7 eV in the first supercell, so the energy at a charge of +3 is less sure. The level (+2/+1) lies inside r²SCAN's own valence band, and would leave the gap if it moved with that edge to HSE06's.", "The chemical potentials rest on energies at 0 K in r²SCAN, by our DFT code, of the elements, the host and any competing phases, each relaxed within its symmetry and searched for lower magnetic states in small cells. Those phases were picked from lists of known and predicted crystals by earlier calculations and learned potentials' estimates, so one may have been missed. Unmeasured cells that seem to be only the host with a little of the guest weren't counted.", "The potentials depend on a compound of which our lists have no measured structure. If it isn't really so stable, the defect would usually cost less."], "on HSE06": ["Our DFT code then relaxed the perfect cell and six of the defect's structures in HSE06, on the same lattice. The perfect cell's atoms moved by up to 0.01 Å, which gained 0.00 eV, and the defect's structures were given the same moves beforehand. The valence-band top and the gap of 1.66 eV are HSE06's by our DFT code for the crystal's own cell, whose atoms were relaxed likewise, but on a k-mesh and with its symmetry kept. That widened the gap by 0.01 eV.", "At each structure's end our DFT code searched for a lower electronic state, with the net spin free. The atoms were held in that search, so it can miss a state that is lower only once they have moved. For the states that count it found none more than 0.03 eV lower.", "With r²SCAN, VASP also relaxed the states that are stable or nearly so in a larger supercell, of 128 atoms whose images lie 16.2 Å apart, and corrected them likewise. That changed their energies by +0.04 eV at +3, +0.01 eV at +2 and 0.00 eV at +1. In that cell they and the perfect crystal were last relaxed with four k-points in place of one, which by itself changed their energies by up to 0.01 eV. HSE06 wasn't run in that cell, and its energies at those charges are given the same changes. Any other charge takes the change of the nearest one that was repeated.", "As the Fermi level rises through the gap, the defect's charge goes from +2 to +1, then 0. (+2/+1) lies 0.03 eV above the valence-band top and 1.63 eV below the conduction-band bottom. (+1/0) isn't settled: at a charge of 0, a further electron may well be held like the one before it, but this method can't show by how much. It isn't known whether the defect can turn negative.", "Counting from the valence-band top, the study from r²SCAN's energies, in HSE06's gap of 1.65 eV on r²SCAN's structure, has (+2/+1) at 0.07 eV; (+1/0) not settled.", "At a charge of +2, with four unpaired electrons and 90% of the atoms' spin on one Cr, it has 4 Al at 2.69 to 2.72 Å, 5 As at 2.78 to 2.88 Å and 1 Sb at 2.84 Å. At a charge of +1, with five unpaired electrons and 80% of the atoms' spin on one Cr, it has 3 As at 2.55 Å, 1 Sb at 2.69 Å and 6 Al at 2.91 to 2.98 Å.", "In HSE06 some of the charge is in a band at a charge of +4 and 0, so those are left out.", "The defect's own relaxation in HSE06 gained 0.02 eV at +3, 0.02 eV at +2 and 0.02 eV at +1.", "Where Cr has a partly filled d or f shell, its levels are less sure, since its starting structures and spins come from semilocal functionals, and a hybrid too can misplace such a shell. That near the valence-band top, and at so high a charge, (+2/+1) may not lie in the gap at all, given the error of the correction for the cell's size.", "These further numbers aren't settled. A state at a charge of 0 isn't counted, since some of the charge is in a band. If it is counted, then by HSE06's own states, at +4, +3, +2, +1 and 0, (+1/0) lies 0.35 eV inside the conduction band. The energy of so spread an electron depends on the cell. At its one k-point, the perfect crystal's lowest empty level lies 0.49 eV above the conduction-band bottom, and the electron gains up to 0.09 eV by exchange with itself."], "on DD-RSH-CAM": ["Our DFT code then relaxed the perfect cell and six of the defect's structures in DD-RSH-CAM, on the same lattice. The perfect cell's atoms moved by up to 0.01 Å, which gained 0.00 eV, and the defect's structures were given the same moves beforehand. The valence-band top and the gap of 1.78 eV are DD-RSH-CAM's by our DFT code for the crystal's own cell, whose atoms were relaxed likewise, but on a k-mesh and with its symmetry kept. That hardly changed the gap. DD-RSH-CAM's share of exact exchange falls from 100% at short range to 12% at long range, which is the inverse of the crystal's electronic permittivity, and is half way between at 0.4 Å.", "At each structure's end our DFT code searched for a lower electronic state, with the net spin free. The atoms were held in that search, so it can miss a state that is lower only once they have moved. For the states that count it found none more than 0.03 eV lower.", "With r²SCAN, VASP also relaxed the states that are stable or nearly so in a larger supercell, of 128 atoms whose images lie 16.2 Å apart, and corrected them likewise. That changed their energies by +0.04 eV at +3, +0.01 eV at +2 and 0.00 eV at +1. In that cell they and the perfect crystal were last relaxed with four k-points in place of one, which by itself changed their energies by up to 0.01 eV. DD-RSH-CAM wasn't run in that cell, and its energies at those charges are given the same changes. Any other charge takes the change of the nearest one that was repeated.", "As the Fermi level rises through the gap, the defect's charge goes from +2 to +1, then 0. (+2/+1) lies 0.27 eV above the valence-band top and 1.51 eV below the conduction-band bottom. (+1/0) isn't settled: at a charge of 0, a further electron may well be held like the one before it, but this method can't show by how much. It isn't known whether the defect can turn negative.", "Counting from the valence-band top, the study from r²SCAN's energies, in HSE06's gap of 1.7 eV, has (+2/+1) at 0.07 eV; (+1/0) not settled. That puts (+2/+1) 1.58 eV below HSE06's conduction-band bottom.", "At a charge of +2, with four unpaired electrons and 92% of the atoms' spin on one Cr, it has 4 Al at 2.70 to 2.73 Å, 5 As at 2.78 to 2.88 Å and 1 Sb at 2.85 Å. At a charge of +1, with five unpaired electrons and 83% of the atoms' spin on one Cr, it has 3 As at 2.56 Å, 1 Sb at 2.70 Å and 6 Al at 2.92 to 2.98 Å.", "In DD-RSH-CAM some of the charge is in a band at a charge of +4, +3 and 0, so those are left out.", "The defect's own relaxation in DD-RSH-CAM gained 0.03 eV at +2 and 0.02 eV at +1.", "At a charge of +2 the defect can capture an electron from the conduction-band bottom, which frees 1.51 eV. The atoms then rearrange, by 18.4 amu^½ Å in mass-weighted distance, and give 0.25 eV to phonons, so the emission peaks at 1.27 eV. Of that relaxation, 0.04 eV is the correction for the cell's size, mostly for the ions' polarisation beyond it. The motion and its forces are only those within the cell. An atom moves by 1.5 Å or more, even to the nearest copy of the final structure. Any error in DD-RSH-CAM's gap passes into these energies. So this capture's relaxation probably includes a step from one well to another, which one pair of parabolas doesn't describe, and no phonon energy, Huang–Rhys factor, barrier or width is given. This isn't the light of a transition within Cr's own d or f shells, which wasn't calculated. This hybrid's light, as it's calculated here, wasn't checked against measurement.", "Where Cr has a partly filled d or f shell, its levels are less sure, since its starting structures and spins come from semilocal functionals, and a hybrid too can misplace such a shell. That near the valence-band top, and at so high a charge, (+2/+1) may not lie in the gap at all, given the error of the correction for the cell's size.", "These further numbers aren't settled. A state at a charge of 0 isn't counted, since some of the charge is in a band. If it is counted, then by DD-RSH-CAM's own states, at +4, +3, +2, +1 and 0, (+1/0) lies 0.12 eV inside the conduction band. The energy of so spread an electron depends on the cell. At its one k-point, the perfect crystal's lowest empty level lies 0.48 eV above the conduction-band bottom, and the electron gains up to 0.19 eV by exchange with itself."]}, "run_times": ["HSE06 single point, with a search for lower states, in our DFT code (64 atoms): 432 s on 8 vCPUs (Intel Xeon).", "HSE06 relaxation, with a search for lower states, in our DFT code, 7 runs (64 to 65 atoms): 186 to 1,059 s each on 8 vCPUs (AMD EPYC, Intel Xeon).", "HSE06 band edges of the host in our DFT code, 2 runs (16 atoms): 21 to 51 s each on 16 vCPUs (AMD EPYC, Intel Xeon).", "HSE06 relaxation of the host's own cell in our DFT code (16 atoms): 30 s on 8 vCPUs (AMD EPYC).", "DD-RSH-CAM single point, with a search for lower states, in our DFT code, 2 runs (64 to 65 atoms): 386 to 922 s each on 8 vCPUs (Intel Xeon).", "DD-RSH-CAM relaxation, with a search for lower states, in our DFT code, 8 runs (64 to 65 atoms): 284 to 3,810 s each on 8 vCPUs (AMD EPYC, Intel Xeon).", "DD-RSH-CAM band edges of the host in our DFT code (16 atoms): 75 s on 16 vCPUs (Intel Xeon).", "DD-RSH-CAM relaxation of the host's own cell in our DFT code (16 atoms): 45 s on 8 vCPUs (AMD EPYC).", "HSE06 single point of a reference in our DFT code (2 atoms): 29 s on 8 vCPUs (AMD EPYC).", "r²SCAN single point, with a search for lower states, in our DFT code, 3 runs (64 to 65 atoms): 79 to 200 s each on 8 vCPUs (Intel Xeon).", "r²SCAN single point of a reference in our DFT code (2 atoms): 8 s on 8 vCPUs (AMD EPYC)."]}